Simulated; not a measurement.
{"formula": "MgRh6GeAs3", "space_group": "P-6m2", "property": "electric field gradients and quadrupole couplings", "method": {"name": "r²SCAN", "program": "dft", "known_error": "In our tests on 74 crystals, 83 quadrupole couplings of various elements lay typically 10% from the measured ones, and within 25% four times in five, though small ones can be far off."}, "notes": ["The gradients are for atoms at rest. Vzz is the tensor's principal value of largest size. A coupling is the size of eQVzz/h, for the isotope's tabulated quadrupole moment Q (Stone, IAEA, INDC(NDS)-0833, 2021). A site's number counts its element's sites in the structure's order."], "caution": "Some of these results are doubtful; see the notes after them.", "structure": {"cell": {"a": 7.287, "c": 3.612}, "sites": [["Mg", "1a", 0, 0, 0], ["Rh", "3j", 0.5358, 0.4642, 0], ["Rh", "3k", 0.1933, 0.8067, 0.5], ["Ge", "1c", "1/3", "2/3", 0], ["As", "3k", 0.8127, 0.1873, 0.5]], "relaxed_in": "r²SCAN", "starting_structure": "a calculated one, made by putting other elements into a structure from the Materials Project or the Crystallography Open Database and relaxing it with the learned potential PET-OMat"}, "values": {"sites": {"Mg": {"Vzz_1e21_V_per_m2": 0.05, "asymmetry": 0.0, "isotope": "25Mg", "quadrupole_coupling_size_MHz": 0.219, "highest_NQR_line_MHz": 0.066}, "Rh1": {"Vzz_1e21_V_per_m2": -4.02, "asymmetry": 0.29}, "Rh2": {"Vzz_1e21_V_per_m2": 3.45, "asymmetry": 0.93}, "Ge": {"Vzz_1e21_V_per_m2": -0.49, "asymmetry": 0.0, "isotope": "73Ge", "quadrupole_coupling_size_MHz": 2.31, "highest_NQR_line_MHz": 0.385}, "As": {"Vzz_1e21_V_per_m2": -8.03, "asymmetry": 0.77, "Vzz_axis": "at right angles to c", "isotope": "75As", "quadrupole_coupling_size_MHz": 60.4, "highest_NQR_line_MHz": 33.0}}}, "ground_state": {"method": "r²SCAN", "program": "dft", "energy_above_hull_meV_per_atom": 3, "magnetic_order": "none"}, "notes_on_the_results": {"notes": ["By Löwdin's projections, As's p orbital along the axis of Vzz holds 1.21 electrons, and the two across it 1.18 each on average. These counts move charge from anions to cations, so they compare only between sites with like neighbours, and to about 0.03 electron. In our tests an imbalance of under 0.2 electron followed the gradient poorly.", "At Mg, Rh1, Rh2 and Ge, a coarser mesh of k-points may change the gradient by up to a quarter, or by 0.04 × 10²¹ V/m² where it is small.", "Where the asymmetry is near 1, Vzz's sign and axis say little."]}, "run_times": {"this_property": ["r²SCAN single point with electric field gradients (11 atoms, 1,458 k-points): 17 s on 16 vCPUs (AMD EPYC).", "r²SCAN single point with electric field gradients (11 atoms, 686 k-points): 31 s on 4 vCPUs (AMD EPYC).", "r²SCAN single point (11 atoms, 686 k-points): 42 s on 4 vCPUs (AMD EPYC).", "Together these used 9.4 vCPU-minutes."]}}